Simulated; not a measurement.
{"formula": "Cr2Zn9Ga3", "space_group": "P-3m1", "property": "magnetic ordering temperature, exchange couplings and magnons", "method": {"name": "r²SCAN linear response, with a classical Monte Carlo", "program": "The DFT code and UppASD 6.0.2"}, "notes": ["The spins are turned slightly, with all the electrons free to relax, and the energy is mapped on E = −Σ J e·e over pairs of unit vectors, so a positive J favours parallel spins.", "The response is on a k-mesh of 450 points, with 152 empty bands and a smearing of 0.1 eV.", "The model leaves out anisotropy, which can hold a collinear order against a small gain.", "The Curie–Weiss temperature is much rougher than an ordering temperature, and can have the wrong sign where couplings compete.", "A coupling's neighbours are the number of such pairs that an atom of its first site has, on average.", "The remaining notes are on the crystal's structure and ground state.", "r²SCAN puts the magnetic metals Cr, Fe and Co too low in energy beside many of their compounds, so one that has been made can seem unstable, most of all where that element is among its competing phases.", "r²SCAN can give a metal moments that are too large, or that the real one lacks, and can choose the wrong order."], "caution": "Some of these results are doubtful; see the notes after them.", "structure": {"cell": {"a": 5.389, "c": 8.556}, "sites": [["Cr", "2d", "1/3", "2/3", 0.2602], ["Zn", "3e", 0.5, 0, 0], ["Zn", "6i", 0.1597, 0.8403, 0.7565], ["Ga", "3f", 0.5, 0, 0.5]], "relaxed_in": "r²SCAN", "starting_structure": "a guess, made by putting other elements into another crystal's structure, and relaxing or resizing it with learned potentials"}, "values": {"neel_temperature_K": null, "mean_field_temperature_K": null, "curie_weiss_temperature_K": -2290, "model_keeps_the_order": false, "magnon_bandwidth_meV": null, "mean_spins_with_what_they_induce_μB": {"Cr": 2.09}, "chief_couplings": [{"pair": "Cr–Cr", "distance_Å": 5.15, "neighbours": 3, "spins": "opposed", "J_meV": -39.2}, {"pair": "Cr–Cr", "distance_Å": 5.39, "neighbours": 6, "spins": "parallel", "J_meV": -56.1}, {"pair": "Cr–Cr", "distance_Å": 5.43, "neighbours": 3, "spins": "opposed", "J_meV": -36.7}, {"pair": "Cr–Cr", "distance_Å": 7.45, "neighbours": 3, "spins": "opposed", "J_meV": -9.5}]}, "ground_state": {"method": "r²SCAN", "program": "dft", "energy_above_hull_meV_per_atom": 54, "magnetic_order": "antiferromagnetic"}, "notes_on_the_results": {"notes": ["In this calculation it is a metal.", "All of one atom's couplings add up to: Cr −56.4 meV. In such a sum each counts as positive where it favours this order. The model fades them out between 7 and 14 Å, and each sum is of the faded ones, though the chief couplings are given whole. Couplings that aren't listed change these sums markedly. In the model, parallel spins lie 268 meV per spin above this order, with the structure held.", "Cooled in UppASD, the model ends in a spiral or canted state, 130 meV per spin below this order. In that state the Cr–Cr pairs at 5.15 Å that are opposed in this order have a mean cosine of −0.19, and the Cr–Cr pairs at 5.39 Å that are parallel in this order have a mean cosine of −0.45.", "In a classical Monte Carlo (UppASD) the cooled state orders at 280 K, against 751 K in mean field. Since that state isn't the collinear order that was calculated, neither of its temperatures is given as a value. Couplings from small turns may not hold so far from the calculated order, so they suggest only that turning some spins would lower it."]}, "run_times": {"this_property": ["r²SCAN single point (14 atoms, 100 k-points, spin-polarised, light settings): 19 s on 4 vCPUs (AMD EPYC).", "r²SCAN single point with exchange couplings (14 atoms, 450 k-points, spin-polarised): 25 min on 16 vCPUs (AMD EPYC).", "UppASD, classical Heisenberg Monte Carlo temperature scan with the model's ground state (2 spins and 104 couplings per cell, supercells of some thousands of spins): 25 s on 16 vCPUs (Intel Xeon).", "Together these used 6.7 vCPU-hours."]}}